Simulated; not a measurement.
{"material": "amorphous Si₀.₉Al₀.₁O₁.₉₅ on Si", "family": "amorphous insulators on silicon, germanium and other cubic channels", "design": {"channel": "Si", "host": "Si", "guest": "Al", "share": 0.1, "nitrogen": 0}, "what": "one cell of amorphous Si₀.₉Al₀.₁O₁.₉₅", "formula": "Al4O78Si36", "method": "Quenched from the melt with the learned potential PET-MAD, which also gave the vibrations, and relaxed with its cell in r²SCAN (our DFT code). The gap with vibrations is from one snapshot, so its difference from the gap at rest is noisy. A gap is at Γ. It passes over one filled level for every 20 anions, and up to as many empty ones that are spread over fewer than ten atoms. The optical permittivity is from r²SCAN in VASP.", "check_against_measurements": {"summary": "This method failed its check, against internal photoemission from one group on 12 channels and photoemission from seven groups on silicon. Between channels, a change in the insulator's conduction edge over the channel's valence edge was 0.68 eV off (root mean square), where 0.5 was allowed and predicting no change gives 0.70. A change of insulator was 0.69 eV off for electrons, against 0.64, and 0.87 for holes, against 0.92. Without silica, both were about twice as far off as predicting no change. Against internal photoemission, the conduction edges of insulators other than silica lay 0.5 eV too low on silicon, on average, and 0.5 eV too high on germanium. Barriers for holes were 0.7 eV too high on average, and Al₂O₃'s and HfO₂'s on silicon 0.9 to 2.3 eV too high. Nine of the alloy channels weren't compared, SiGe among them. The channel's gap, which the barrier for electrons subtracts, is unchecked, as are the density, the permittivity and the bonds.", "properties": {}}, "caveats": ["By our own rule, a cell is partly crystallised if its cations' strongest Bragg peak is over half a perfect crystal's. Glassy ones have 0.15 to 0.4 of it, and some lie between.", "The hybrid's gaps of these glasses can miss those of real films by about 2 eV either way. Silica's is 9.9 eV against a measured 8.9 (Afanas'ev and Stesmans, 2000)."], "quench_ps": 13.8, "partly_crystallised": false, "density_g_cm3": 2.116, "optical_permittivity_zz": 2.08, "gap_ev": {"r2scan": 5.355, "hse06": 6.447, "dielectric_dependent_pbe0": 9.572, "dielectric_dependent_pbe0_with_vibrations": 9.475}, "cations": {"Al": {"anions_around": 3.5, "median_bond_angstrom": 1.725}, "Si": {"anions_around": 3.972, "median_bond_angstrom": 1.619}}, "largest_force_left_ev_angstrom": 0.051, "structure_from_learned_potential": {"lattice_angstrom": [[12.281, 0.0, 0.0], [0.0, 12.281, 0.0], [0.0, 0.0, 12.281]], "sites_fractional": [["O", 0.9304, 0.9531, 0.5309], ["Si", 0.9283, 0.9081, 0.4084], ["Si", 0.7917, 0.7464, 0.7434], ["Al", 0.4283, 0.8326, 0.6246], ["O", 0.0351, 0.7701, 0.8725], ["O", 0.9192, 0.7755, 0.3971], ["O", 0.773, 0.2543, 0.9686], ["O", 0.3494, 0.0404, 0.9688], ["O", 0.9998, 0.5693, 0.9474], ["Si", 0.7286, 0.7573, 0.9726], ["O", 0.043, 0.5895, 0.6169], ["Si", 0.8167, 0.4552, 0.415], ["O", 0.6566, 0.269, 0.7901], ["O", 0.3886, 0.0927, 0.1687], ["Si", 0.0091, 0.1032, 0.7953], ["Si", 0.3637, 0.8199, 0.2313], ["O", 0.8176, 0.9598, 0.3586], ["Si", 0.9481, 0.6758, 0.9007], ["O", 0.8702, 0.7373, 0.006], ["Si", 0.1525, 0.5616, 0.6877], ["O", 0.1464, 0.1027, 0.4559], ["O", 0.8668, 0.6537, 0.8023], ["O", 0.8763, 0.4894, 0.5285], ["O", 0.3815, 0.8301, 0.8997], ["O", 0.0322, 0.9578, 0.3443], ["O", 0.7011, 0.4057, 0.4534], ["Si", 0.17, 0.3777, 0.4282], ["O", 0.0754, 0.4086, 0.5155], ["Si", 0.4805, 0.5521, 0.3787], ["O", 0.4539, 0.322, 0.8112], ["O", 0.2998, 0.7022, 0.2376], ["O", 0.5927, 0.5289, 0.5965], ["Si", 0.3467, 0.7577, 0.0074], ["O", 0.6934, 0.9983, 0.1918], ["O", 0.0549, 0.8274, 0.0702], ["O", 0.768, 0.0463, 0.9948], ["O", 0.5911, 0.623, 0.3812], ["O", 0.9681, 0.3233, 0.1622], ["Si", 0.5883, 0.6302, 0.6791], ["Si", 0.8506, 0.146, 0.9618], ["O", 0.3627, 0.8491, 0.1019], ["O", 0.8746, 0.8857, 0.1654], ["O", 0.0764, 0.8275, 0.6122], ["Si", 0.3497, 0.5945, 0.1742], ["Si", 0.2496, 0.41, 0.0543], ["O", 0.4475, 0.5488, 0.2504], ["Al", 0.0391, 0.2766, 0.0485], ["Si", 0.5404, 0.2658, 0.7253], ["Si", 0.1897, 0.7635, 0.6136], ["O", 0.7308, 0.8007, 0.8487], ["O", 0.3934, 0.615, 0.4566], ["O", 0.1074, 0.339, 0.3211], ["O", 0.2032, 0.6904, 0.5026], ["Si", 0.316, 0.9486, 0.8827], ["O", 0.5509, 0.0226, 0.037], ["O", 0.1814, 0.3017, 0.0764], ["Si", 0.9845, 0.2995, 0.2868], ["Si", 0.2665, 0.156, 0.4768], ["O", 0.2677, 0.4948, 0.1562], ["O", 0.3736, 0.3936, 0.0057], ["O", 0.1097, 0.4805, 0.7785], ["O", 0.2522, 0.2872, 0.477], ["Si", 0.7045, 0.3351, 0.8937], ["Si", 0.2726, 0.5783, 0.493], ["O", 0.3454, 0.9972, 0.7655], ["Si", 0.4653, 0.328, 0.9434], ["Si", 0.4395, 0.0925, 0.047], ["O", 0.7556, 0.4523, 0.8726], ["O", 0.017, 0.5868, 0.4003], ["O", 0.2194, 0.7269, 0.9872], ["O", 0.8851, 0.1229, 0.8337], ["O", 0.5877, 0.392, 0.9569], ["O", 0.7059, 0.6929, 0.6633], ["O", 0.3118, 0.9244, 0.2904], ["O", 0.8705, 0.8327, 0.6884], ["Si", 0.5904, 0.4198, 0.5247], ["Si", 0.1265, 0.8146, 0.9578], ["O", 0.9623, 0.1541, 0.0266], ["O", 0.9505, 0.6862, 0.2084], ["O", 0.4759, 0.2111, 0.002], ["O", 0.1922, 0.6838, 0.7216], ["O", 0.3225, 0.1164, 0.5884], ["Si", 0.772, 0.9096, 0.2477], ["O", 0.1863, 0.92, 0.9054], ["Si", 0.0032, 0.5186, 0.5153], ["Al", 0.6444, 0.534, 0.9075], ["O", 0.4974, 0.4323, 0.4308], ["Si", 0.0758, 0.4659, 0.9054], ["O", 0.4794, 0.9598, 0.6072], ["Si", 0.9233, 0.656, 0.3371], ["O", 0.1108, 0.17, 0.8158], ["O", 0.1904, 0.485, 0.9649], ["O", 0.5719, 0.5869, 0.8012], ["O", 0.0132, 0.3583, 0.9347], ["Si", 0.0838, 0.0804, 0.3398], ["O", 0.4858, 0.8045, 0.2742], ["O", 0.2367, 0.4895, 0.4027], ["Si", 0.3069, 0.0555, 0.2658], ["O", 0.4964, 0.7171, 0.6473], ["O", 0.0083, 0.9932, 0.7263], ["O", 0.2918, 0.8421, 0.6166], ["O", 0.4988, 0.1432, 0.7088], ["Si", 0.9427, 0.7846, 0.1219], ["O", 0.6803, 0.8541, 0.0432], ["O", 0.2538, 0.518, 0.6117], ["Al", 0.6, 0.7356, 0.304], ["O", 0.6768, 0.6414, 0.9947], ["O", 0.719, 0.7923, 0.2699], ["Si", 0.973, 0.9001, 0.6422], ["O", 0.8192, 0.5711, 0.3428], ["O", 0.5579, 0.3214, 0.6068], ["O", 0.8878, 0.3616, 0.3553], ["Si", 0.4106, 0.056, 0.665], ["O", 0.3992, 0.6455, 0.057], ["O", 0.988, 0.1683, 0.3178], ["Si", 0.673, 0.9866, 0.0619], ["O", 0.1783, 0.0825, 0.2454], ["O", 0.344, 0.1188, 0.3754]]}, "structure_after_r2scan": {"lattice_angstrom": [[12.366, -0.078, 0.463], [-0.078, 12.002, 0.339], [0.463, 0.339, 12.545]], "sites_fractional": [["O", 0.9132, 0.9499, 0.5254], ["Si", 0.9195, 0.9098, 0.4055], ["Si", 0.8113, 0.7525, 0.7546], ["Al", 0.4409, 0.845, 0.6186], ["O", 0.0432, 0.7749, 0.8801], ["O", 0.9058, 0.7755, 0.3986], ["O", 0.7689, 0.2469, 0.9595], ["O", 0.368, 0.0406, 0.9543], ["O", 0.0072, 0.5684, 0.9604], ["Si", 0.7351, 0.7507, 0.9777], ["O", 0.0302, 0.5803, 0.6183], ["Si", 0.8145, 0.4474, 0.4266], ["O", 0.6428, 0.2569, 0.7978], ["O", 0.3875, 0.0763, 0.1613], ["Si", 0.0213, 0.1123, 0.7808], ["Si", 0.3525, 0.811, 0.2284], ["O", 0.8215, 0.9725, 0.3488], ["Si", 0.9555, 0.6761, 0.911], ["O", 0.872, 0.7324, 0.0152], ["Si", 0.1411, 0.5707, 0.6808], ["O", 0.1489, 0.0901, 0.4577], ["O", 0.878, 0.6547, 0.8179], ["O", 0.8705, 0.473, 0.5367], ["O", 0.3863, 0.8253, 0.9045], ["O", 0.0343, 0.9526, 0.3471], ["O", 0.6951, 0.4004, 0.4631], ["Si", 0.1648, 0.3801, 0.4221], ["O", 0.0715, 0.4014, 0.5167], ["Si", 0.4719, 0.5444, 0.3728], ["O", 0.4464, 0.3268, 0.8284], ["O", 0.2916, 0.6884, 0.246], ["O", 0.6097, 0.555, 0.5853], ["Si", 0.3404, 0.7513, 0.0129], ["O", 0.6932, 0.0015, 0.1854], ["O", 0.053, 0.8278, 0.0722], ["O", 0.7723, 0.0329, 0.9858], ["O", 0.5841, 0.612, 0.3484], ["O", 0.9657, 0.3168, 0.1724], ["Si", 0.608, 0.645, 0.6773], ["Si", 0.8529, 0.1423, 0.9598], ["O", 0.3418, 0.8447, 0.1022], ["O", 0.8696, 0.8854, 0.164], ["O", 0.0938, 0.8637, 0.5878], ["Si", 0.3386, 0.58, 0.1828], ["Si", 0.244, 0.4027, 0.0603], ["O", 0.4271, 0.5222, 0.2569], ["Al", 0.0322, 0.2697, 0.0571], ["Si", 0.5293, 0.2722, 0.7391], ["Si", 0.194, 0.7801, 0.5916], ["O", 0.7461, 0.8072, 0.8575], ["O", 0.39, 0.6212, 0.4455], ["O", 0.1023, 0.3528, 0.3193], ["O", 0.1974, 0.7028, 0.4878], ["Si", 0.3251, 0.9463, 0.8813], ["O", 0.5548, 0.0068, 0.0357], ["O", 0.1727, 0.2913, 0.0817], ["Si", 0.9848, 0.2997, 0.2946], ["Si", 0.2668, 0.1504, 0.4691], ["O", 0.2514, 0.4863, 0.1592], ["O", 0.3731, 0.3859, 0.0238], ["O", 0.1118, 0.4944, 0.7858], ["O", 0.2473, 0.2838, 0.4574], ["Si", 0.6998, 0.3268, 0.8861], ["Si", 0.2656, 0.5881, 0.4828], ["O", 0.3462, 0.9842, 0.7567], ["Si", 0.4657, 0.3274, 0.9547], ["Si", 0.4462, 0.0803, 0.0421], ["O", 0.7545, 0.4446, 0.8497], ["O", 0.0111, 0.5877, 0.4072], ["O", 0.2162, 0.7187, 0.9909], ["O", 0.902, 0.1283, 0.8358], ["O", 0.5883, 0.3913, 0.9553], ["O", 0.7305, 0.704, 0.6745], ["O", 0.3026, 0.912, 0.2944], ["O", 0.9014, 0.8386, 0.7032], ["Si", 0.5884, 0.4365, 0.5344], ["Si", 0.1298, 0.8134, 0.9628], ["O", 0.9503, 0.1516, 0.0339], ["O", 0.9466, 0.6843, 0.2158], ["O", 0.4873, 0.2058, 0.0073], ["O", 0.1734, 0.6991, 0.7009], ["O", 0.3193, 0.1191, 0.5808], ["Si", 0.7706, 0.9189, 0.2497], ["O", 0.1956, 0.9229, 0.9131], ["Si", 0.9959, 0.5108, 0.5206], ["Al", 0.6509, 0.5316, 0.8969], ["O", 0.4933, 0.4368, 0.451], ["Si", 0.0833, 0.4671, 0.9121], ["O", 0.486, 0.9792, 0.5969], ["Si", 0.9189, 0.6554, 0.3451], ["O", 0.1285, 0.1611, 0.8079], ["O", 0.1979, 0.4782, 0.9636], ["O", 0.5808, 0.589, 0.7955], ["O", 0.0186, 0.3548, 0.9417], ["Si", 0.0883, 0.0767, 0.3468], ["O", 0.4784, 0.8008, 0.2498], ["O", 0.2316, 0.4977, 0.3998], ["Si", 0.307, 0.0468, 0.2663], ["O", 0.523, 0.7399, 0.6475], ["O", 0.0079, 0.0303, 0.6868], ["O", 0.3102, 0.8377, 0.591], ["O", 0.4782, 0.1557, 0.7106], ["Si", 0.9383, 0.7827, 0.1252], ["O", 0.682, 0.8386, 0.0559], ["O", 0.2426, 0.5274, 0.6031], ["Al", 0.5902, 0.7406, 0.2906], ["O", 0.6829, 0.6293, 0.988], ["O", 0.709, 0.8055, 0.2906], ["Si", 0.9815, 0.9198, 0.6266], ["O", 0.8159, 0.5687, 0.3575], ["O", 0.5523, 0.3473, 0.6307], ["O", 0.8854, 0.3558, 0.3649], ["Si", 0.4064, 0.0643, 0.6578], ["O", 0.3934, 0.6391, 0.066], ["O", 0.9948, 0.1675, 0.3342], ["Si", 0.6752, 0.9759, 0.0622], ["O", 0.1836, 0.0855, 0.2498], ["O", 0.3462, 0.1096, 0.3689]]}, "run_times": ["r²SCAN and HSE06 on the channel's crystal in our DFT code (8 atoms): 26 s on 16 vCPUs (Intel Xeon).", "melt, quench and vibrations of the glass with PET-MAD, 6 runs (118 atoms): 2,426 to 2,746 s each on 4 vCPUs (AMD EPYC).", "r²SCAN relaxation of the glass in our DFT code, 6 runs (118 atoms): 82 to 181 s each on 16 vCPUs (AMD EPYC, Intel Xeon).", "levels of the glass in our DFT code, once with HSE06 and twice with dielectric-dependent PBE0, 6 runs (118 atoms): 219 to 574 s each on 16 vCPUs (AMD EPYC, Intel Xeon).", "melt and quench of the insulator on the channel with PET-MAD, 10 runs (231 atoms): 1,100 to 1,548 s each on 16 vCPUs (AMD EPYC).", "r²SCAN relaxation of the stack in our DFT code, 10 runs (231 atoms): 100 to 411 s each on 16 vCPUs (AMD EPYC, Intel Xeon)."]}